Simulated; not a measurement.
{"series": "Core levels after a step on α-cristobalite SiO₂(101) with 4.9 single silanols per nm²: first MCl₅ binds at O–H and loses Cl as HCl; then H₂O replaces the grafted group's Cl with OH, releasing HCl; and in this step H₂O replaces the grafted group's Cl with OH, releasing HCl", "what_changes": "the central atom M", "about": "These values are gathered from the members' own records, and the series may have further members that aren't given here. A pair of members is compared in the methods that have both. The methods disagree on it if two put it in opposite orders, each by more than any stated margin, and it's otherwise too close to tell if one is within that margin. Signs are counted likewise. A percentage is null where the mean size is within the margin. Agreement between methods doesn't show that they're right.", "quantities": [{"quantity": "Cl 2p3/2 binding energy from the clean face's vacuum level, in eV", "methods_and_checks": ["Plane-wave PAW DFT in VASP 6.6.1, as the difference of total energies with and without a core hole, corrected on a surface for the hole's periodic images. Each functional takes the same structure, which r²SCAN+rVV10 in our DFT code relaxed, mostly from a learned potential's proposal. Each element's binding energies are tied to one measured line, so the functionals' agreement on their size shows little, and it's their changes between members that test them. The runs have a frozen core, and on our test molecules r²SCAN's 2p shifts of Al, Si, P and S were on average 6 to 7% larger than all-electron PySCF's, by up to 0.6 eV, and some metals' were off by as large a share or more. A small shift whose initial- and final-state parts nearly cancel can be off by a larger one. A member with unlike atoms of an element gives the sort that its note names. Unless the quantity names an element, that atom can be of another element from one member to the next, as the one that binds comes first. Outside metals each face has its own zero, its vacuum level, so a change of binding energy between faces includes that of their potentials, and spectra wouldn't show it as it stands. Members can differ in their site and coverage, and their own records have the known errors."], "members": [{"member": "Mo", "note": "2p3/2 of Cl in Cl2H2MoO2, bonded to Mo; the mean of 1 at 204.60 and 1 at 205.19 in r²SCAN; its own record has a doubt; its sort is unchecked against measurements", "r²SCAN": 204.9, "HSE06": 204.98, "PBEsol": 204.9}, {"member": "W", "note": "2p3/2 of Cl in Cl2H2O2W, bonded to W; the mean of 1 at 204.23 and 1 at 204.83 in r²SCAN; its own record has a doubt; its sort is unchecked against measurements", "r²SCAN": 204.53, "HSE06": 204.58, "PBEsol": 204.54}], "agreement": {"margin": 0.1, "all methods": {"on_each_member's_sign": {"agree": 2, "disagree": 0}, "on_each_pair's_order": {"agree": 1, "disagree": 0}}, "HSE06 against r²SCAN": {"on_each_member's_sign": {"agree": 2, "disagree": 0}, "on_each_pair's_order": {"agree": 1, "disagree": 0}, "mean_difference": 0.065, "mean_absolute_difference_as_percent_of_the_mean_size": 0.0, "mean_absolute_difference_in_changes_between_members_as_percent_of_their_mean_size": 8.1}, "PBEsol against r²SCAN": {"on_each_member's_sign": {"agree": 2, "disagree": 0}, "on_each_pair's_order": {"agree": 1, "disagree": 0}, "mean_difference": 0.005, "mean_absolute_difference_as_percent_of_the_mean_size": 0.0, "mean_absolute_difference_in_changes_between_members_as_percent_of_their_mean_size": 2.7}}}, {"quantity": "O 1s binding energy from the clean face's vacuum level, in eV", "methods_and_checks": ["Plane-wave PAW DFT in VASP 6.6.1, as the difference of total energies with and without a core hole, corrected on a surface for the hole's periodic images. Each functional takes the same structure, which r²SCAN+rVV10 in our DFT code relaxed, mostly from a learned potential's proposal. Each element's binding energies are tied to one measured line, so the functionals' agreement on their size shows little, and it's their changes between members that test them. The runs have a frozen core, and on our test molecules r²SCAN's 2p shifts of Al, Si, P and S were on average 6 to 7% larger than all-electron PySCF's, by up to 0.6 eV, and some metals' were off by as large a share or more. A small shift whose initial- and final-state parts nearly cancel can be off by a larger one. A member with unlike atoms of an element gives the sort that its note names. Unless the quantity names an element, that atom can be of another element from one member to the next, as the one that binds comes first. Outside metals each face has its own zero, its vacuum level, so a change of binding energy between faces includes that of their potentials, and spectra wouldn't show it as it stands. Members can differ in their site and coverage, and their own records have the known errors."], "members": [{"member": "Mo", "note": "1s of O in Cl2H2MoO2, bonded to H and Mo; its own record has a doubt; its sort is unchecked against measurements", "r²SCAN": 537.72, "HSE06": 537.73, "PBEsol": 537.71}, {"member": "W", "note": "1s of O in Cl2H2O2W, bonded to H and W; its own record has a doubt; its sort is unchecked against measurements", "r²SCAN": 537.88, "HSE06": 537.88, "PBEsol": 537.87}], "agreement": {"margin": 0.1, "all methods": {"on_each_member's_sign": {"agree": 2, "disagree": 0}, "on_each_pair's_order": {"agree": 1, "disagree": 0}}, "HSE06 against r²SCAN": {"on_each_member's_sign": {"agree": 2, "disagree": 0}, "on_each_pair's_order": {"agree": 1, "disagree": 0}, "mean_difference": 0.005, "mean_absolute_difference_as_percent_of_the_mean_size": 0.0, "mean_absolute_difference_in_changes_between_members_as_percent_of_their_mean_size": 6.2}, "PBEsol against r²SCAN": {"on_each_member's_sign": {"agree": 2, "disagree": 0}, "on_each_pair's_order": {"agree": 1, "disagree": 0}, "mean_difference": -0.01, "mean_absolute_difference_as_percent_of_the_mean_size": 0.0, "mean_absolute_difference_in_changes_between_members_as_percent_of_their_mean_size": 0.0}}}, {"quantity": "shift from the substrate's own line, of a surface atom that the species has changed, in eV", "methods_and_checks": ["Plane-wave PAW DFT in VASP 6.6.1, as the difference of total energies with and without a core hole, corrected on a surface for the hole's periodic images. Each functional takes the same structure, which r²SCAN+rVV10 in our DFT code relaxed, mostly from a learned potential's proposal. Each element's binding energies are tied to one measured line, so the functionals' agreement on their size shows little, and it's their changes between members that test them. The runs have a frozen core, and on our test molecules r²SCAN's 2p shifts of Al, Si, P and S were on average 6 to 7% larger than all-electron PySCF's, by up to 0.6 eV, and some metals' were off by as large a share or more. A small shift whose initial- and final-state parts nearly cancel can be off by a larger one. A member with unlike atoms of an element gives the sort that its note names. Unless the quantity names an element, that atom can be of another element from one member to the next, as the one that binds comes first. Outside metals each face has its own zero, its vacuum level, so a change of binding energy between faces includes that of their potentials, and spectra wouldn't show it as it stands. Members can differ in their site and coverage, and their own records have the known errors."], "members": [{"member": "Mo", "note": "1s of surface O bonded to Si, and to Mo of the species; its own record has a doubt; its sort is unchecked against measurements", "r²SCAN": 0.28, "HSE06": 0.33, "PBEsol": 0.3}, {"member": "W", "note": "1s of surface O bonded to Si, and to W of the species; its own record has a doubt; its sort is unchecked against measurements", "r²SCAN": -0.45, "HSE06": -0.43, "PBEsol": -0.4}], "agreement": {"margin": 0.1, "all methods": {"on_each_member's_sign": {"agree": 2, "disagree": 0}, "on_each_pair's_order": {"agree": 1, "disagree": 0}}, "HSE06 against r²SCAN": {"on_each_member's_sign": {"agree": 2, "disagree": 0}, "on_each_pair's_order": {"agree": 1, "disagree": 0}, "mean_difference": 0.035, "mean_absolute_difference_as_percent_of_the_mean_size": 9.6, "mean_absolute_difference_in_changes_between_members_as_percent_of_their_mean_size": 4.1}, "PBEsol against r²SCAN": {"on_each_member's_sign": {"agree": 2, "disagree": 0}, "on_each_pair's_order": {"agree": 1, "disagree": 0}, "mean_difference": 0.035, "mean_absolute_difference_as_percent_of_the_mean_size": 9.6, "mean_absolute_difference_in_changes_between_members_as_percent_of_their_mean_size": 4.1}}}]}